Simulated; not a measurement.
{"formula": "Ba4Ru3O10", "space_group": "I4/mmm", "property": "relaxed structure and formation energy", "method": {"name": "r²SCAN", "program": "dft", "known_error": "On oxides and halides in our tests, it missed measured formation enthalpies by 0.07 eV per atom and volumes by 1% on average. Its competing phases and elements may have used any of our builds. Put on one zero, their energies agreed within 0.13 meV per atom in nine of ten, but about one magnetic run in fifty ended in another state."}, "notes": ["A learned potential took the relaxation's first steps, and DFT finished it. No distortion of lower symmetry was looked for, except any that an order of spins or orbitals brings, so the crystal may be unstable against one.", "The hull is built from a list of measured and predicted phases of these elements, in the same method. Most of those were relaxed by a learned potential and then loosely by DFT, which in a few left the potential's cell as it was.", "In our tests the cohesive energies of 22 transition metals missed by 0.4 eV per atom on average, and a compound carries its elements' errors in proportion.", "The states at the Fermi level are averaged over about 0.1 eV.", "A label such as Ba1 counts that element's sites, in the structure's order.", "The formation energy is relative to bcc Ba, hcp Ru and O₂ molecules.", "Without a U, r²SCAN can turn an insulating oxide or halide with moments into a metal.", "The calculation leaves out spin–orbit coupling, which is strong on Ru, and can change or remove the moments, and with them the order and any gap.", "r²SCAN can give a metal moments that are too large, or that the real one lacks, and can choose the wrong order."], "caution": "Some of these results are doubtful; see the notes after them.", "values": {"formation_energy_eV_per_atom": -2.141, "energy_above_hull_meV_per_atom": 22, "cohesive_energy_eV_per_atom": 5.4, "band_gap_eV": 0.0, "states_at_fermi_level_per_eV_per_atom": 0.19, "unenhanced_sommerfeld_coefficient_mJ_per_K2_per_mol_of_atoms": 0.46, "density_g_per_cm3": 7.09, "volume_Å3_per_atom": 13.94, "magnetic_order": "ferromagnetic", "kind_of_order_is_decided_in_this_method": false, "net_moment_μB_per_formula_unit": 6.2, "dimensions_of_bonding": 3, "is_polar": false, "nearest_neighbours_Å": {"Ru–O": 1.99, "Ba–O": 2.71}, "neighbours": {"Ba1": "9 O (1 at 2.71, 4 at 2.76 and 4 at 2.84 Å)", "Ba2": "12 O (4 at 2.83, 4 at 2.84 and 4 at 2.86 Å) [BaO₁₂ cuboctahedron]", "Ru1 and Ru2": "6 O at 1.99 to 2.06 Å [RuO₆ octahedron]", "O1, O2 and O4": "2 Ru at 1.99 to 2.06 Å (179 to 180° apart) and 4 Ba at 2.76 to 2.86 Å", "O3": "1 Ru at 2.00 Å and 5 Ba (1 at 2.71 and 4 at 2.84 Å)"}, "shortest_distances_of_other_pairs_Å": {"Ba–Ru": 3.41, "Ba–Ba": 3.93}, "lowest_mixture_of_other_formulas": [{"formula": "BaRuO3", "space_group": "P6_3/mmc", "share_of_atoms": 0.588, "formation_energy_eV_per_atom": -2.047, "structure_is_from": "the Materials Project"}, {"formula": "Ba2RuO4", "space_group": "I4/mmm", "share_of_atoms": 0.412, "formation_energy_eV_per_atom": -2.298, "structure_is_from": "the Materials Project"}], "energy_above_that_mixture_meV_per_atom": 9}, "structure": {"cell": {"a": 4.015, "c": 29.402}, "sites": [["Ba", "4e", 0, 0, 0.2981], ["Ba", "4e", 0, 0, 0.4319], ["Ru", "2a", 0, 0, 0], ["Ru", "4e", 0, 0, 0.1378], ["O", "4c", 0, 0.5, 0], ["O", "4e", 0, 0, 0.0676], ["O", "4e", 0, 0, 0.2059], ["O", "8g", 0, 0.5, 0.1375]], "relaxed_in": "r²SCAN", "before_relaxation": {"source": "a calculated one from the Alexandria database", "space_group": "I4/mmm", "cell": {"a": 4.068, "c": 29.825}, "sites": [["Ba", "4e", 0, 0, 0.2981], ["Ba", "4e", 0, 0, 0.4319], ["Ru", "2a", 0, 0, 0], ["Ru", "4e", 0, 0, 0.1382], ["O", "4c", 0, 0.5, 0], ["O", "4e", 0, 0, 0.0677], ["O", "4e", 0, 0, 0.2065], ["O", "8g", 0, 0.5, 0.1376]]}}, "notes_on_the_results": {"notes": ["Through its 9 O, Ba1 shares faces with 5 Ba and 4 Ru, edges with 4 Ba, and corners with 8 Ba and 1 Ru. Through its 12 O, Ba2 shares faces with 6 Ba and 8 Ru, and corners with 12 Ba. Through its 6 O, Ru1 shares faces with 8 Ba, and corners with 6 Ru (Ru–O–Ru 180°). Through its 6 O, Ru2 shares faces with 8 Ba, and corners with 1 Ba and 5 Ru (Ru–O–Ru 179 to 180°).", "The crystal lies 22 meV per atom above another structure of this formula, one from the Materials Project in space group Cmce. That structure has a formation energy of −2.164 eV per atom and 14.8 Å³ per atom, and is listed with 34 atoms in its primitive cell. On its own mesh of k-points, that structure's gap is 0.4 eV in r²SCAN (a full calculation may find another magnetic order, and a gap that differs by about 1 eV). The Materials Project or the COD lists a sample in that space group.", "The magnetic order is undecided, since the lowest states are too close to rank with confidence."]}, "run_times": {"relaxation_and_ground_state": ["The learned potential PET-MAD, first guess at the structure, which DFT may not use (17 atoms): 17 s on 4 vCPUs (AMD EPYC).", "r²SCAN single point, 5 runs (17 atoms): from 15 s (49 k-points, spin-polarised) to 32 s (128 k-points, spin-polarised, light settings) on 4 vCPUs (AMD EPYC), summing to 1.8 min.", "r²SCAN single point, 14 runs (spin-polarised): from 9 s (17 atoms, 200 k-points, light settings) to 2.6 min (68 atoms, 144 k-points) on 16 vCPUs (AMD EPYC), summing to 8.8 min.", "r²SCAN relaxation, 5 runs (spin-polarised): from 26 s (17 atoms, 200 k-points, 6 steps) to 3.2 min (68 atoms, 144 k-points, 4 steps) on 16 vCPUs (AMD EPYC), summing to 7.0 min.", "r²SCAN single point with band energies (17 atoms, 576 k-points, bands at 106 k-points, spin-polarised): 35 s on 16 vCPUs (AMD EPYC).", "Together these used 4.5 vCPU-hours."]}}